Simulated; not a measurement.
{"formula": "AlVO3", "space_group": "P1", "property": "refractive index and optical absorption", "method": {"name": "r²SCAN+U by independent particles, moved to HSE06's gap, without excitons, local fields, phonons or spin–orbit coupling", "program": "dft", "known_error": "We have no test on magnets, and in our tests on 54 other crystals with direct gaps over 1.2 eV, it missed the refractive index measured below the gap by 3% on average."}, "notes": ["HSE06 can hold up moments and open a false gap in a compound that is really a metal, as many with one d electron or a mixed valence are.", "The onsets share the error of HSE06's gap. In our tests on seven magnetic oxides of Ti or V, HSE06's gap was 0.9 to 2.2 eV wider than the measured one.", "Coordinates of k are in the reciprocal axes of the conventional cell.", "The remaining notes are on the crystal's structure and ground state.", "In our tests on oxides, the gap in r²SCAN with a U missed measured ones by 0.5 eV on average, and was about as often too wide as too narrow.", "r²SCAN+U can choose the wrong magnetic order, or give one to a crystal that really has none.", "With a U, an order of the d orbitals can distort a crystal far more than it really does."], "caution": "Some of these results are doubtful; see the notes after them.", "values": {"refractive_index_at_long_wavelengths": 1.95, "electronic_permittivity": 3.81, "refractive_index_at_589_nm": 2.02, "refractive_index_at_589_nm_by_polarisation": {"at 31° from b": 1.91, "at 8° from a": 2.04, "at 27° from c": 2.11}, "birefringence_at_long_wavelengths": 0.121, "birefringence_at_589_nm": 0.194, "abbe_number": null, "onset_of_direct_absorption_at_1_per_μm_eV": 2.81, "onset_above_band_gap_eV": 0.65, "onset_of_direct_absorption_at_10_per_μm_eV": 3.07, "direct_absorption_at_589_nm_per_μm": 0, "efficiency_of_an_ideal_solar_cell_0.5_μm_thick_by_direct_absorption_percent": 6.4}, "structure": {"cell": {"a": 5.764, "b": 5.775, "c": 12.982, "alpha": 77.66, "beta": 77.26, "gamma": 89.91}, "sites": [["Al", "1a", 0, 0, 0], ["Al", "1a", 0.0004, 0.4834, 0.0004], ["Al", "1a", 0.125, 0.8555, 0.7513], ["Al", "1a", 0.3285, 0.3252, 0.3381], ["Al", "1a", 0.5353, 0.7752, 0.9295], ["Al", "1a", 0.6593, 0.651, 0.6769], ["Al", "1a", 0.7822, 0.5263, 0.4304], ["Al", "1a", 0.8762, 0.1272, 0.2436], ["V", "1a", 0.0029, 0.9886, 0.5037], ["V", "1a", 0.169, 0.6583, 0.1738], ["V", "1a", 0.3291, 0.8266, 0.3367], ["V", "1a", 0.3325, 0.3213, 0.8386], ["V", "1a", 0.4898, 0.9908, 0.5019], ["V", "1a", 0.6558, 0.6595, 0.1731], ["V", "1a", 0.6642, 0.1604, 0.6776], ["V", "1a", 0.8296, 0.3193, 0.8386], ["O", "1a", 0.0761, 0.0609, 0.8403], ["O", "1a", 0.0771, 0.5603, 0.3435], ["O", "1a", 0.0795, 0.5735, 0.844], ["O", "1a", 0.0884, 0.0852, 0.3306], ["O", "1a", 0.2118, 0.2443, 0.9925], ["O", "1a", 0.226, 0.739, 0.0054], ["O", "1a", 0.2496, 0.7727, 0.4927], ["O", "1a", 0.2551, 0.2198, 0.4839], ["O", "1a", 0.4032, 0.4299, 0.1921], ["O", "1a", 0.4112, 0.8781, 0.1801], ["O", "1a", 0.4274, 0.8948, 0.6714], ["O", "1a", 0.4387, 0.4174, 0.686], ["O", "1a", 0.5694, 0.5671, 0.3439], ["O", "1a", 0.5756, 0.0649, 0.8419], ["O", "1a", 0.5817, 0.0918, 0.3311], ["O", "1a", 0.5849, 0.5809, 0.8376], ["O", "1a", 0.7394, 0.7394, 0.5154], ["O", "1a", 0.741, 0.2305, 0.511], ["O", "1a", 0.7685, 0.7398, 0.0057], ["O", "1a", 0.793, 0.2477, 0.9907], ["O", "1a", 0.8714, 0.4094, 0.6844], ["O", "1a", 0.9045, 0.8871, 0.671], ["O", "1a", 0.92, 0.4219, 0.1586], ["O", "1a", 0.9197, 0.9107, 0.1596]], "relaxed_in": "r²SCAN+U (U = 1 eV on V)", "starting_structure": "a calculated one from the Materials Project"}, "ground_state": {"method": "r²SCAN+U", "program": "dft", "energy_above_hull_meV_per_atom": 92, "magnetic_order": "ferrimagnetic", "kind_of_order_is_decided_in_this_method": false}, "notes_on_the_results": {"notes": ["Every transition is moved up by 1.53 eV, which makes the least direct gap 2.25 eV, as in HSE06. The band gap in HSE06 is 2.16 eV, and without a phonon or the flip of a spin nothing is absorbed between the two.", "The transition across r²SCAN+U's least direct gap, at the zone-boundary point k = (0, 0, 0.5), is forbidden or nearly so: its Kane energy 2|p|²/m is under 0.01 eV. No transition at that point up to 3.0 eV higher has a mean Kane energy of 1 eV.", "Direct absorption that is under 1 per μm, but can still matter in a thick piece, begins at the least direct gap of 2.25 eV.", "Some polarisation reaches 1 per μm at 2.72 eV, and at 3.31 eV all of them do, a spread of 0.60 eV. The first polarisation lies at 23° from c and the last at 36° from b, 89° apart.", "Up to 9 eV, the mean ε₂, smoothed by 0.1 eV, has peaks of 1.9 at 3.2 eV and 2.0 at 5.9 eV.", "The mean index rises by 0.0849 from 656 to 486 nm, for an Abbe number of 12.1, which doesn't count, since the crystal absorbs at or near those wavelengths.", "Sunlight (AM1.5G) offers 11.4 mA/cm² above the band gap of 2.16 eV, of which a film 500 nm thick on a mirror, with no reflection at its front, absorbs 3.8 by direct transitions. With only the radiative loss of a perfect absorber with that gap, a film's efficiency would be 6.4%. That is as uncertain as the absorption near the edge.", "The shift exceeds the gap that it corrects, so the strength of the absorption near the edge is uncertain. Where that absorption is strong, the index is uncertain too, even at long wavelengths. In a magnet one shift for all transitions is crude, and those within an ion's own shell, which colour many such crystals, are missing.", "The remaining notes are on the crystal's structure and ground state.", "The crystal's structure is within 0.1 Å of space group Cm.", "The crystal's relaxation began in space group Cm with 40 atoms in the primitive cell, and didn't keep that symmetry.", "Another structure of this formula, one from the Materials Project in space group R-3, lies 68 meV per atom below the crystal.", "The magnetic order is undecided, since the lowest states are too close to rank with confidence. Its opposed V moments are equal, as in an antiferromagnet, and it counts as ferrimagnetic only because no symmetry relates their sites.", "The gap depends on the order: in r²SCAN+U and on the same k-points, another state, with a net moment of 0.5 μB per formula unit, has a gap that is 0.06 eV wider."]}, "run_times": {"this_property": ["HSE06 single point with band energies (40 atoms, 24 k-points, bands at 6 k-points, spin-polarised): 5.0 min on 16 vCPUs (AMD EPYC).", "r²SCAN+U single point with independent-particle optics (40 atoms, 144 k-points, 275 bands, k·p interpolation between the k-points, spin-polarised): 11 min on 16 vCPUs (AMD EPYC).", "r²SCAN+U single point with independent-particle optics (40 atoms, 144 k-points, 1 k-point for the optics, 89 empty bands, spin-polarised): 11 min on 16 vCPUs (AMD EPYC).", "Together these used 7.2 vCPU-hours."]}}